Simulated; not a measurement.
{"formula": "C26H22Br2N2O2", "space_group": "P-1", "property": "spin–orbit splittings at the band edges", "method": {"name": "r²SCAN with spin–orbit coupling", "program": "dft", "known_error": "In our tests on 11 semiconductors with no atom heavier than tellurium, r²SCAN's split-off energies were typically 5% under the measured ones (in Carrier and Wei, arXiv:cond-mat/0403409), while its gaps are usually too narrow, and its spin splittings have had only one test against measurement (Sakano et al., arXiv:1205.3005)."}, "notes": ["The bands, and so the gap, were made self-consistent with spin–orbit coupling, with no atom moved.", "The crystal has an inversion, which with time reversal keeps every level twofold, so no band's spins are split.", "Coordinates of k are in the reciprocal axes of the conventional cell.", "The remaining notes are on the crystal's structure and ground state.", "In a crystal of molecules, the gap in r²SCAN+rVV10 was typically 35 to 45% narrower than by G₀W₀ in our tests."], "values": {"r²SCAN_gap_without_the_coupling_eV": 2.1, "r²SCAN_gap_with_the_coupling_eV": 2.08, "valence_top_at": "near k = (0.29, 0.17, −0.04)", "conduction_bottom_at": "zone-boundary point k = (0, 0.5, 0)", "valence_spin_splitting_meV": 0, "valence_spin_splitting_coefficient_α_eV_Å": 0, "conduction_spin_splitting_meV": 0, "conduction_spin_splitting_coefficient_α_eV_Å": 0}, "structure": {"cell": {"a": 7.279, "b": 9.46, "c": 9.459, "alpha": 118.47, "beta": 96.42, "gamma": 104.43}, "sites": [["C", "2i", 0.0222, 0.3427, 0.4469], ["C", "2i", 0.1482, 0.6498, 0.6271], ["C", "2i", 0.1712, 0.4917, 0.5747], ["C", "2i", 0.171, 0.353, 0.0839], ["C", "2i", 0.1821, 0.5186, 0.1882], ["C", "2i", 0.215, 0.1379, 0.8277], ["C", "2i", 0.2173, 0.306, 0.9308], ["C", "2i", 0.2396, 0.6406, 0.1435], ["C", "2i", 0.2646, 0.0923, 0.6802], ["C", "2i", 0.2725, 0.4284, 0.8811], ["C", "2i", 0.286, 0.6003, 0.9935], ["C", "2i", 0.3112, 0.2126, 0.6333], ["C", "2i", 0.3562, 0.4809, 0.6514], ["H", "2i", 0.0417, 0.2197, 0.4022], ["H", "2i", 0.131, 0.2565, 0.1168], ["H", "2i", 0.1478, 0.5564, 0.3068], ["H", "2i", 0.1773, 0.0496, 0.8709], ["H", "2i", 0.2645, 0.7657, 0.7256], ["H", "2i", 0.2492, 0.7721, 0.2253], ["H", "2i", 0.2709, 0.9664, 0.5996], ["H", "2i", 0.338, 0.831, 0.0401], ["H", "2i", 0.3448, 0.1795, 0.5147], ["H", "2i", 0.4244, 0.415, 0.5541], ["H", "2i", 0.4612, 0.6069, 0.7442], ["O", "2i", 0.3461, 0.7192, 0.9548], ["N", "2i", 0.3137, 0.3728, 0.7272], ["Br", "2i", 0.3112, 0.0681, 0.2095]], "relaxed_in": "r²SCAN+rVV10", "starting_structure": "a measured one from the Crystallography Open Database"}, "ground_state": {"method": "r²SCAN+rVV10", "program": "dft", "energy_above_hull_meV_per_atom": 205, "magnetic_order": "none"}, "notes_on_the_results": {"notes": ["Without the coupling, neither edge is a threefold level that lies clear of the other bands, so no split-off energy is given."]}, "run_times": {"this_property": ["r²SCAN single point, 2 runs (54 atoms): 7 s (24 k-points) and 22 s (80 k-points) on 16 vCPUs.", "r²SCAN single point with band energies, 3 runs (54 atoms, 24 k-points): from 9 s (bands at 15 k-points) to 22 s (bands at 107 k-points) on 16 vCPUs, summing to 43 s.", "r²SCAN+SOC single point with band energies (54 atoms, 24 k-points, with a search for the band edges over many further k-points): 26 s on 16 vCPUs (AMD EPYC).", "Together these used 26 vCPU-minutes."]}}